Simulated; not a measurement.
{"formula": "CoPO4", "space_group": "Pnma", "property": "magnetic ordering temperature, exchange couplings and magnons", "method": {"name": "r²SCAN+U (U = 2.3 eV on Co) fit to collinear orders' energies, with a classical Monte Carlo", "program": "The DFT code and UppASD 6.0.2", "known_error": "On oxides and fluorides with a U it was mostly too low, and came within a quarter of the measured ordering temperature for 7 of 9 in our first test but only 1 of 11 in a second, where it gave 0.1 to 2 times the measured one, and it was far too high for a ferromagnetic iodide."}, "notes": ["These values belong to the calculated collinear order, which may well not be the real one, and another order would have others.", "The couplings are from the energies of collinear orders, with the relaxed crystal held. 15 runs were made, in cells of up to 48 atoms. The k-meshes have 16 to 36 points.", "The model leaves out anisotropy, which can hold a collinear order against a small gain.", "The Curie–Weiss temperature is much rougher than an ordering temperature, and can have the wrong sign where couplings compete.", "A coupling's neighbours are the number of such pairs that an atom of its first site has, on average.", "With the same couplings, quantum spins S would have mean-field and Curie–Weiss temperatures (S + 1)/S times as large as these classical ones.", "With a U the couplings and magnons may still be too strong. Classical spins order too low, which can hide that in the temperature.", "The remaining notes are on the crystal's structure and ground state.", "In our tests on oxides, the gap in r²SCAN with a U missed measured ones by 0.5 eV on average, and was about as often too wide as too narrow.", "r²SCAN+U can choose the wrong magnetic order, or give one to a crystal that really has none."], "caution": "Some of these results are doubtful; see the notes after them.", "values": {"neel_temperature_K": null, "mean_field_temperature_K": null, "curie_weiss_temperature_K": -201, "model_keeps_the_order": false, "magnon_bandwidth_meV": null, "mean_spins_with_what_they_induce_μB": {"Co": 4.0}, "chief_couplings": [{"pair": "Co–Co", "distance_Å": 3.79, "neighbours": 4, "spins": "opposed", "J_meV": -6.01}, {"pair": "Co–Co", "distance_Å": 4.8, "neighbours": 2, "spins": "parallel", "J_meV": -1.96}, {"pair": "Co–Co", "distance_Å": 5.16, "neighbours": 2, "spins": "opposed", "J_meV": -3.02}, {"pair": "Co–Co", "distance_Å": 5.33, "neighbours": 2, "spins": "parallel", "J_meV": -3.35}, {"pair": "Co–Co", "distance_Å": 5.6, "neighbours": 2, "spins": "opposed", "J_meV": -1.99}, {"pair": "Co–Co", "distance_Å": 5.82, "neighbours": 2, "spins": "parallel", "J_meV": -3.68}]}, "structure": {"cell": {"a": 9.592, "b": 5.819, "c": 4.8}, "sites": [["Co", "4c", 0.2312, 0.25, 0.0508], ["P", "4c", 0.4079, 0.25, 0.6133], ["O", "4c", 0.066, 0.25, 0.8465], ["O", "4c", 0.3781, 0.25, 0.301], ["O", "8d", 0.161, 0.5434, 0.2651]], "relaxed_in": "r²SCAN+U (U = 2.3 eV on Co)", "starting_structure": "a calculated one from the Materials Project"}, "ground_state": {"method": "r²SCAN+U", "program": "dft", "energy_above_hull_meV_per_atom": 53, "magnetic_order": "antiferromagnetic", "kind_of_order_is_decided_in_this_method": false}, "notes_on_the_results": {"notes": ["They are fitted to E = −Σ J e·e over pairs of unit vectors, so a positive J favours parallel spins. There are 7 couplings, out to 5.9 Å, which take in those of longer bonds. Of the couplings, 1 is too small to tell from none, and taken as none. The fit misses the energies by 0.13 meV per spin, where those energies span 34 meV per spin.", "All of one atom's couplings add up to: Co +16.1 meV. In such a sum each counts as positive where it favours this order. In the model, parallel spins lie 34 meV per spin above this order, with the structure held.", "Cooled in UppASD, the model ends in a spiral or canted state, 1.2 meV per spin below this order. That gain is 13.3% of the cooled state's energy. In that state the Co–Co pairs at 3.79 Å that are opposed in this order have a mean cosine of −0.59, and the Co–Co pairs at 5.82 Å that are parallel in this order have a mean cosine of −0.31.", "In a classical Monte Carlo (UppASD) the cooled state orders at 33 K, against 71 K in mean field. Since that state isn't the collinear order that was calculated, neither of its temperatures is given as a value.", "The remaining notes are on the crystal's structure and ground state.", "Another structure of this formula, one from the Materials Project in space group Cmcm, lies 38 meV per atom below the crystal."]}, "run_times": {"this_property": ["r²SCAN+U single point, 4 runs (24 atoms, 36 k-points, spin-polarised): 22 to 32 s each on 4 vCPUs (AMD EPYC), summing to 1.8 min.", "r²SCAN+U single point, 11 runs (48 atoms, 16 k-points, spin-polarised): 12 to 23 s each on 16 vCPUs (AMD EPYC), summing to 3.0 min.", "UppASD, classical Heisenberg Monte Carlo temperature scan with the model's ground state (4 spins and 28 couplings per cell, supercells of some thousands of spins): 30 s on 16 vCPUs (AMD EPYC).", "Together these used 63 vCPU-minutes."]}}